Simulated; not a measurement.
{"step": "TaF5* → TaF4* + F*", "covered_by": "CH3*, 10 in the cell, or 7.2 a nm²", "face": "Al₃Ta(110)", "about": "Part of a network of reactions for the thermal atomic layer deposition of Al3Ta on itself. The slab was cut from the crystal at rev-vdW-DF2's lattice (a = 3.846, c = 8.550 Å), and is 8.1 Å thick, with its lowest 57% of atoms held and Al outermost. In rev-vdW-DF2 it had the lowest surface energy of 23 endings of 9 low-index faces that aren't polar, each in its smallest cell, at chemical potentials midway between those of the film's equilibria with its two neighbouring solids. In rev-vdW-DF2's tests of this slab with Cl, CO and an adatom, a finer k-mesh than the energies' moved an energy of adsorption by up to 0.01 eV (0.7%), a wider cell (where the site was the same) by 0.01 eV (0.6%), and more held layers by 0.04 eV (2.3%), where the percentages are of those energies' mean size.", "method": "Plane-wave PAW DFT in our DFT code. rev-vdW-DF2 made the structures and vibrations, from starts that learned potentials proposed, and r²SCAN+rVV10, optB88-vdW and RPBE are single points on those structures. optB88-vdW is close kin to rev-vdW-DF2, so their agreement shows little. RPBE has no dispersion, so it binds large fragments too weakly, to the slab and to each other. A star marks what is adsorbed. Energies are electronic, with no zero-point energy unless they say so. PET-MAD ran with D3 dispersion. The slab is Al66Ta18, with its lowest 48 atoms held, in a cell of 1.40 nm² by 25 Å, with a dipole correction. Its k-mesh is 2×2 shifted for structures and 3×3 for energies, which are extrapolated from a Gaussian smearing of 0.2 eV. Each energy had a search for lower electronic states. rev-vdW-DF2's also tested for a magnet, and the other methods have spin only where it found one. In a bond or a structure the slab's atoms are marked (s) and the layer's (l), and z is from the slab's highest atom under the layer alone. Atoms count as bonded within 1.22 times the sum of their covalent radii plus 0.1 Å, and hollows of different stacking aren't told apart. Wavenumbers are with the slab held still, so by the reduced mass the stretch of a bond to one of its atoms is too low, by up to about half where that atom is much the lighter. The layer is held still too, so the stretch of a heavy atom's bond to one of its light atoms can be several times too low. The layer's copies are spectators, and whatever the equation names is added to them. Every structure has that same count, which stay whole on the slab but are arranged anew, and its energy is taken against the layer alone, as its own search arranged it, which needn't be the lowest way. What is added can squeeze the spectators into the rest of a small cell, which can cost more than on a wide face at this coverage. Only a metal atom that is added, bare or in a complex, may bond to spectators, and not if one of its ligands is their like. Any other bond to one counts as another species, and so as another step. Whether such a layer would form, or last at a process's temperature, isn't tested here. Each reactant and product is at its lowest found, in a cell of its own with the whole layer. But TaF5* was sought by landing the free molecule, so a lower form may lie behind a barrier. A path may pass through such a form, and the values still count from the given one.", "the_layer_alone_in_rev-vdW-DF2": {"copies_by_their_bonds": {"C to 1 Al": 9, "C to 1 Al and 1 Ta; H to 1 Ta": 1}}, "search": "The learned potential PET-MAD began 18 scans and 40 guesses with the bonds half made, tried tops in 64 further arrangements of the spectators, and refined the lowest. DFT tried 1 of its lowest paths, and a lower one may exist. Moves between sites, of the spectators too, are taken to be faster than the step.", "known_errors": ["Against 15 barriers of small molecules on Ru, Rh, Ir and NiAl, derived from measurements (three are those of functionals that match molecular beams, one of them RPBE), the mean absolute error was 0.41 eV (46% of the mean size) in rev-vdW-DF2, 0.50 (55%) in r²SCAN+rVV10, 0.35 (39%) in optB88-vdW and 0.16 (18%) in RPBE. On average rev-vdW-DF2 put the 7 from the gas 0.56 eV (77%) too low, the 5 splittings on the surface 0.29 eV (31%) too low and the 3 recombinations 0.28 eV (22%) too high. In rev-vdW-DF2, 29 differences between them of over 0.2 eV (0.87 on average) were 58% off, and 86% had the right sign. So rev-vdW-DF2 missed our pass mark (0.2 eV and 25%, with differences under 50% off and 85% right in sign). RPBE met it. Trends between faces are barely tested. No measured case had a halogen, a precursor or a large ligand, or was on Mo or a silicide.", "In all 26 whole reactions that were checked against tabulated enthalpies (of metal halides, carbonyls and RuO₄), all four methods put the way from the gaseous precursor to the film too far uphill, by a mean 1.6 to 1.9 eV a molecule (47% to 57% of the mean size). Their spread doesn't show this error, and how it's shared among the steps is unknown.", "That check is of clean faces. Among spectators only two values were checked, water's binding among O on Ru and CO's barrier to burning among O on Rh (with 0.44 of a layer, against the measured 0.5), and the mean absolute error was 0.18 eV (20% of the mean size) in rev-vdW-DF2, 0.33 (37%) in r²SCAN+rVV10, 0.18 (21%) in optB88-vdW and 0.27 (30%) in RPBE. These are too few for a pass.", "A lower arrangement may exist. A fragment that is no step's reactant has seldom had such a start.", "Of 161 random states and tops on covered faces, a search twice as long from another seed found one lower by over 0.1 eV for 29 (18%), by 1.12 eV at most, and only a higher one for 25. It found one for 1 of the 2 that had none.", "In 14 random cases with no spin in the narrower cells, VASP's r²SCAN+rVV10 gave the saddles' heights over their two ends within 0.008 eV of this program's on average (1.0% of their mean size), and 0.04 eV at worst."], "outcome": "The top is a saddle that was converged on DFT's forces, with a negative curvature along its mode. DFT relaxations from its two sides gave the structures before and after it. Those could stop at 0.05 eV/Å, so either may be a shelf and no true minimum.", "top_above_the_reactants_eV": {"covered": {"rev-vdW-DF2": 0.32, "r²SCAN+rVV10": 0.28, "optB88-vdW": 0.32, "RPBE": 0.28, "range": "0.04 eV, 13% of their mean size (0.04 eV without RPBE)"}, "clean": {"rev-vdW-DF2": 0.11, "r²SCAN+rVV10": 0.14, "optB88-vdW": 0.12, "RPBE": 0.07}}, "top_above_the_free_molecule_eV": {"covered": {"r²SCAN+rVV10": -1.01, "optB88-vdW": -0.24, "RPBE": 1.94, "signs": "differ, but only by RPBE's"}, "clean": {"rev-vdW-DF2": -2.1, "r²SCAN+rVV10": -2.43, "optB88-vdW": -2.22, "RPBE": -0.81}}, "rise_of_the_top_from_the_clean_face_eV": {"r²SCAN+rVV10": 1.42, "optB88-vdW": 1.98, "RPBE": 2.75, "signs": "agree"}, "rates": {"about": "By transition-state theory, at kT/h over the highest in free energy of the top and the two sides, with no tunnelling, diffusion or count of equivalent paths. Where two fragments meet, a constant is per site, and is to be multiplied by both coverages. The adsorbate's atoms vibrate harmonically on a rigid slab, with imaginary modes and those under 50 cm⁻¹ raised to that, which understates the entropy of what is loosely bound. They leave out the layer's own vibrations and the entropy of its arrangements. The products apart have no energy here, so no rise to them is counted.", "°C": [200, 300, 400], "forward": {"rev-vdW-DF2_zero_point_change_to_the_top_eV": -0.01, "rev-vdW-DF2_prefactor_over_the_top_at_300_°C_per_s": "5.2e+12", "log10_rate_constant_per_s": {"rev-vdW-DF2": [9.5, 10.1, 10.5], "r²SCAN+rVV10": [9.9, 10.4, 10.8], "optB88-vdW": [9.4, 10.0, 10.4], "RPBE": [9.8, 10.3, 10.7], "range": [0.5, 0.4, 0.4], "range_without_RPBE": [0.5, 0.4, 0.4]}}, "from_the_gas": {"about": "Of an ideal gas that is trapped at every collision, and then either leaves or takes this step, on 15 sites a nm². It assumes a free way to where the path begins, which may be a ready hole in the layer, so the real chance may be orders of magnitude lower.", "collisions_per_site_and_s_at_10_Pa": [4900.0, 4400.0, 4100.0], "log10_chance_per_collision_if_the_way_in_is_free": {"rev-vdW-DF2": [-3.9, -4.2, -4.4], "r²SCAN+rVV10": [0.0, 0.0, 0.0], "optB88-vdW": [-4.0, -4.3, -4.4], "RPBE": [-27.3, -23.5, -20.8], "range": [27.3, 23.5, 20.8], "range_without_RPBE": [4.0, 4.3, 4.4]}}}, "in_rev-vdW-DF2": {"apart": {"TaF5*": "Ta to 4 Al and 1 Ta; F to 1 Al (×3); Ta to a spectator's C"}, "along_the_path": {"before": {"eV_against_the_top_on_the_structures_mesh": -0.08, "parting_Ta1–F6_Å": 2.25, "bonded": "Ta to 4 Al and 1 Ta; F to 1 Al (×3); Ta to a spectator's C"}, "top": {"eV_against_the_top_on_the_structures_mesh": 0.0, "parting_Ta1–F6_Å": 2.58, "bonded": "Ta to 4 Al and 1 Ta; F to 1 Al (×2); F to 2 Al; Ta to a spectator's C"}, "after": {"eV_against_the_top_on_the_structures_mesh": -0.1, "parting_Ta1–F6_Å": 3.06, "bonded": "Ta to 4 Al and 1 Ta; F to 1 Al (×2); F to 2 Al; Ta to a spectator's C"}}, "at_the_top": {"bonds_to_the_slab_Å": {"Ta1–Al(s)": [2.88, 3.04, 3.12, 3.15], "Ta1–Ta(s)": [2.96], "F3–Al(s)": [1.82], "F5–Al(s)": [1.83], "F6–Al(s)": [1.8, 2.34]}, "own_bonds_Å": {"Ta1–F2": 1.92, "Ta1–F3": 2.13, "Ta1–F4": 1.89, "Ta1–F5": 2.12, "Ta1–F6": 2.58}, "bader_charge_e": "not given, as its basins were doubtful", "work_function_eV": {"the_layer_alone": 4.53, "with_it": 4.88}, "wavenumbers_cm-1": "19 87 113 118 136 142 189 219 250 272 297 364 388 412 435 446 579 615", "to_the_nearest_spectators_Å": ["Ta1–C(l) 2.29", "F4–H(l) 2.15", "F3–H(l) 2.17", "F6–H(l) 2.24"], "structure_Å": "Ta1 0.00 0.00 1.44; F2 0.50 0.28 3.27; F3 1.78 1.18 1.39; F4 -1.77 0.53 1.83; F5 1.63 -1.35 1.46; F6 -0.28 2.56 1.26; Ta(s) 0.16 0.17 -1.51; Al(s) 1.58 -1.96 -0.27; Al(s) -1.12 2.32 -0.31; Al(s) -1.20 -2.05 -0.20; Al(s) 1.60 2.23 -0.09; C(l) -0.78 -2.07 2.03; H(l) -3.10 -1.08 2.36; H(l) 3.81 0.44 1.43; H(l) -0.61 4.78 1.32"}}, "notes": ["In RPBE the reactant lies above the free molecule at this structure, so barriers and rates from that state mean little there."], "doubts": ["The barrier to getting through the layer from the gas has no estimate here, and may be what limits this step.", "Some of these results are doubtful; see the notes after them."], "notes_on_the_results": {"doubts": ["In rev-vdW-DF2 1 of 5 starts of TaF5* didn't stay as they were. The lowest of those moved an atom of the surface by 2.3 Å, 1.15 eV below the given state, which may be short-lived.", "On a rigid slab the saddle has no imaginary mode, so its lowest one is left out of the rates."]}, "run_times": ["a search for a fragment's layers with the learned potential PET-MAD (172 atoms): 5,309 s on 16 vCPUs (AMD EPYC).", "anneals by molecular dynamics, and relaxations with a learned potential, and not DFT (124 atoms): 147 s on one shared H100.", "relaxations with a learned potential, and not DFT (124 atoms): 4 s on one shared H100.", "rev-vdW-DF2 relaxation of a slab in our DFT code, 5 runs (124 atoms): 135 to 357 s each on 16 vCPUs (AMD EPYC).", "rev-vdW-DF2 single point on a slab in our DFT code, with a search for lower electronic states, 5 runs (124 to 130 atoms): 26 to 604 s each on 16 vCPUs (AMD EPYC, Intel Xeon).", "a search for a fragment's poses with the learned potential PET-MAD (90 atoms): 678 s on 16 vCPUs (AMD EPYC).", "a search for a step's saddles with the learned potential PET-MAD, 2 runs (90 to 130 atoms): 815 to 2,567 s each on 16 vCPUs (Intel Xeon).", "a search for a fragment's poses among spectators with the learned potential PET-MAD (130 atoms): 1,190 s on 16 vCPUs (AMD EPYC).", "rev-vdW-DF2 search for a saddle and its ends in our DFT code, with the learned potential PET-MAD choosing the steps (130 atoms): 930 s on 16 vCPUs (Intel Xeon).", "r²SCAN+rVV10 single point on a slab in our DFT code, with a search for lower electronic states, 3 runs (124 to 130 atoms): 130 to 324 s each on 16 vCPUs (AMD EPYC, Intel Xeon).", "optB88-vdW single point on a slab in our DFT code, with a search for lower electronic states, 3 runs (124 to 130 atoms): 45 to 85 s each on 16 vCPUs (AMD EPYC).", "RPBE single point on a slab in our DFT code, with a search for lower electronic states, 3 runs (124 to 130 atoms): 53 to 92 s each on 16 vCPUs (AMD EPYC, Intel Xeon).", "rev-vdW-DF2 force constants of an adsorbate by finite differences in our DFT code (130 atoms): 1,134 s on 16 vCPUs (Intel Xeon)."]}